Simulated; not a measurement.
{"formula": "KCuCoBr5", "space_group": "C2/c", "property": "effective masses", "method": {"name": "r²SCAN+U+rVV10 without spin–orbit coupling or phonons, as the bare bands' conductivity masses, averaged over each edge's carriers at 300 K", "program": "The DFT code and BoltzTraP2 26.3.1"}, "notes": ["A carrier's mass is the harmonic mean over directions.", "The distance to the next band is the least at one k-point, among the states within 0.1 eV of the edge.", "The moments are held in their order, which a real crystal may have lost at 300 K. Another order, even of nearly the same energy, can halve or double a heavy mass.", "Values are capped at 50 mₑ. A heavier mass is only rough, and the interpolation's noise can make it far too light.", "These masses can depend strongly on the U, and with the same U two codes differed by a quarter in one of our tests. Real carriers in such a crystal may hop as small polarons, which are left out.", "The remaining notes are on the crystal's structure and ground state.", "r²SCAN binds monovalent Cu in halides too weakly against divalent Cu and the metal, by 0.3 to 0.5 eV for each Cu atom in our tests against measurement. So it makes the real CuCl, CuBr and CuI unstable, and halides with less Cu too stable.", "r²SCAN+U+rVV10 can choose the wrong magnetic order, or give one to a crystal that really has none."], "caution": "Some of these results are doubtful; see the notes after them.", "structure": {"cell": {"a": 9.255, "b": 11.631, "c": 8.98, "beta": 109.11}, "sites": [["K", "4e", 0, 0.3622, 0.25], ["Cu", "4a", 0, 0, 0], ["Co", "4e", 0, 0.6999, 0.25], ["Br", "4e", 0, 0.0767, 0.25], ["Br", "8f", 0.1274, 0.1809, 0.6093], ["Br", "8f", 0.176, 0.4131, 0.9518]], "relaxed_in": "r²SCAN+U+rVV10 (U = 2.3 eV on Co)", "starting_structure": "a calculated one from the Alexandria database"}, "values": {"electron_mass_mₑ": 7.5, "electron_masses_by_direction_mₑ": {"along c": 2.5, "along b": "over 50", "normal to the bc plane": "over 50"}, "electron_density_of_states_mass_mₑ": 10, "effective_density_of_conduction_states_at_300_K_per_cm3": 8.4e+20, "distance_to_the_next_conduction_band_of_its_spin_eV": 0.0, "hole_mass_mₑ": 11, "hole_masses_by_direction_mₑ": {"at 19° from c": 7.2, "at 19° from the normal to the bc plane": 12, "along b": 25}, "hole_density_of_states_mass_mₑ": 9.0, "effective_density_of_valence_states_at_300_K_per_cm3": 6.8e+20, "distance_to_the_next_valence_band_of_its_spin_eV": 0.0}, "ground_state": {"method": "r²SCAN+U+rVV10", "program": "dft", "energy_above_hull_meV_per_atom": 44, "magnetic_order": "antiferromagnetic"}, "notes_on_the_results": {"notes": ["Electrons: 2.55 mₑ along c, 210 along b and 240 normal to the bc plane, with a harmonic mean of 7.48. Their density-of-states mass, with all bands and valleys, is 10.4 mₑ. At the edge's own wavevector, the next band of its spin lies 0.02 eV higher. Among the states within 0.1 eV of the edge, that vertical distance falls to zero.", "Two bands of one spin meet at the valence top, to within 5 meV.", "The gap of these bands, 0.78 eV, is well under HSE06's, 1.94, but HSE06 can overstate the gaps of such compounds, so either may be the nearer.", "The magnetic cell is twice as large as the crystal's primitive cell. That folds the bands, so the next band can be the same one, brought from another wavevector.", "The remaining notes are on the crystal's structure and ground state.", "In its magnetic order, a distortion shifts atoms by up to 0.09 Å, which is averaged out in the structure that is given.", "The crystal has moments on Cu, which has no U, and in our tests on such compounds the gap in r²SCAN+U+rVV10 was typically a third of HSE06's."], "on_the_method": {"known_error": "We have no test on magnets or on bands as narrow as its electrons' and holes', whose masses depend strongly on the functional and the U, and whose real carriers often hop as small polarons."}}, "run_times": {"this_property": ["r²SCAN+U+rVV10 single point with band energies, 7 runs (32 atoms, 60 k-points, spin-polarised): from 75 s (bands at 31 k-points) to 12 min (bands at 160 k-points) on 16 vCPUs, summing to 47 min.", "BoltzTraP2, band interpolation and Boltzmann transport (32 atoms, 24 bands, 258 irreducible k-points): 8 s on 4 vCPUs (AMD EPYC).", "Together these used 13 vCPU-hours."]}}